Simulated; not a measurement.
{"subject": "Diffusion of one Cl adatom on Hf(0001)", "series": ["Adatoms on Hf(0001), in which the adatom changes", "Cl adatoms on metals' close-packed faces, in which the substrate's metal changes"], "substrate": "The cell has Hf₆₄ and one adatom, in 12.64 × 12.64 Å at 60°, and is 22.8 Å high. It was cut from the hcp crystal (a = 3.160 Å in PBEsol, and r²SCAN+rVV10's c/a of 1.577), with close-packed rows along x, and its lowest 32 atoms are held. The clean slab was relaxed in each semilocal method, also from one random shake, which found nothing lower by over 0.02 eV. No other reconstruction was tried, whatever the real face does.", "method": {"PBEsol": "Plane-wave PAW in the DFT code, with a cutoff of 420 eV (the middle of a smooth one), 3 × 3 k-points centred on Γ, Gaussian smearing of 0.15 eV extrapolated to zero, and a dipole correction. Sites and saddles were run without spin, unless a test of each found a lower magnetic state. Each site and saddle is converged to 0.03 eV/Å on DFT's own forces, and each saddle's DFT curvature along its path is negative or nearly zero, unless a doubt says otherwise. Forces had an SCF tolerance of 1e-6 eV an atom, which is looser than the default. Each energy had the default, and the program's search for lower electronic states. In a magnetic slab that search keeps the order of the slab's moments.", "r²SCAN+rVV10": "Converged in the same way at its own lattice constant (+0.8%), with a cutoff of 450 eV. Its points began at PBEsol's, and it had no search of its own for other sites or paths.", "RPBE": "Converged in the same way at its own lattice constant (+2.3%), with a cutoff of 420 eV. Its points began at PBEsol's, and it had no search of its own for other sites or paths.", "search": "The learned potential PET-MAD-S v1.6.0 and then PET-OMAD-S v1.0.0, corrected to this case's 13 PBEsol points, proposed the structures. From 6 unlike places it found 2 sites and traced 2 paths between sites. Exchange with the surface's atoms isn't covered. Every energy here is DFT's, but which sites a saddle joins, and the stability of each point in other directions, rest on that corrected potential.", "left_out": "The energies have no zero-point or thermal part, and no spin–orbit coupling. The cell is neutral, and the surface has no defects but those named."}, "known_errors": ["Against 87 measured barriers on flat faces, mostly of metals, r²SCAN+rVV10's median error is 26% (0.08 eV), more often too high than too low, which misses our mark of 20%. Between cases that share an adatom or a substrate and differ by over 0.1 eV, it has the right order in 169 of 186 pairs, with a mean error of 47% of the mean difference. The measurements have errors too, and those of different laboratories sometimes differ severalfold. On the 67 that all three have, the median errors are 25% in r²SCAN+rVV10, 26% in PBEsol and 19% in RPBE.", "Against 26 measured adsorption energies of metal atoms, nearly all on metals, r²SCAN+rVV10's median error is 26% (0.53 eV; always guessing the measured median gives 15%), and it binds too strongly in 21. That misses our mark of 10%.", "A harder search from other starts, begun on another potential, was made for 24 random cases of this sort. It changed none of 31 barriers by over 0.03 eV, and 2 more had a value in only one of the searches. Rearranged structures are only met by chance, and it met one over 0.1 eV below the usual search's lowest in 1 of those cases. In one its lowest site was 1.6 eV (20%) higher.", "In 15 random cases on flat metals, two more layers with a finer k-mesh and more vacuum changed barriers by a mean of 0.01 eV (2% of their mean size) and at most 0.03 eV, and adsorption energies by a mean of 0.04 eV (1% or less of their mean size) and at most 0.14 eV. In 1 case the larger cell gave no barrier. In one more the two cells' lowest sites were unlike structures, 2.8 eV apart.", "In 11 random cases on flat metals, a wider cell changed barriers by a mean of 0.01 eV (3% of their mean size) and at most 0.07 eV, and adsorption energies by a mean of 0.04 eV (1% of their mean size) and at most 0.11 eV. In one more the two cells' lowest sites were unlike structures, 1.1 eV apart."], "meanings": "An adsorption energy is from the clean slab and the free atom, and is negative where the atom binds. A barrier for hopping is the highest saddle on the lowest route that was found from the adatom's lowest site to a copy of it, less that site's energy. A structure counts as rearranged, and not as a site, if an atom of the slab has left its place, or if the adatom lies over 2 Å below where it would touch the slab from above (by covalent radii).", "doubts": ["Some of these results are doubtful; see the notes after them."], "energies_eV": {"barrier for hopping, in the easiest direction": {"PBEsol": 0.18, "r²SCAN+rVV10": 0.295, "RPBE": 0.192}, "adsorption energy": {"PBEsol": -5.264, "r²SCAN+rVV10": -5.336, "RPBE": -4.612}}, "agreement_between_methods": ["The barrier for hopping spans 0.115 eV among these 3 methods, or 52% of their mean size.", "The adsorption energy spans 0.724 eV among these 3 methods, or 14% of their mean size.", "They agree on the sign of each energy that more than one of them gives."], "rates_per_second": {"about": "At 25, 100, 250 and 400 °C, for crossing one copy of that saddle from the site that its barrier counts from, by transition-state theory with no tunnelling or recrossing. Every method takes PBEsol's prefactors, which treat the adatom alone, on a held slab, as a quantum harmonic oscillator. The prefactors haven't been checked against measurements, and an error of 0.1 eV in a barrier changes a rate 49-fold at 25 °C and 5.6-fold at 400 °C.", "hopping, in the easiest direction": {"prefactor": "2.7e12, 2.7e12, 2.7e12, 2.7e12 (from vibrations of 3.9, 3.9 and 6.6 THz at the site, and 5.4 and 7.0 THz across the saddle)", "PBEsol": "2.4e9, 1.0e10, 5.0e10, 1.2e11", "r²SCAN+rVV10": "2.8e7, 2.8e8, 3.9e9, 1.7e10", "RPBE": "1.5e9, 6.9e9, 3.8e10, 9.9e10", "fastest_over_slowest": "88, 36, 13, 7.3"}}, "routes_in_PBEsol": {"barrier for hopping, in the easiest direction": "Routes of this height span the whole plane. On the corrected potential one of them has 2 moves, of 1.8 and 1.8 Å, and advances by (1.6, 2.7) Å."}, "sites_and_saddles_in_PBEsol": {"lowest site": {"place": "an fcc hollow (above no atom of the second layer)", "nearest_neighbours_A": "3 Hf at 2.62", "height_over_the_clean_slab's_outermost_atom_A": 1.81, "most_displaced_atom_of_the_slab": "Hf, by 0.11 Å", "adatom's_Hirshfeld_moment_muB": 0.0, "change_in_the_work_function_eV": -0.07, "atoms_around_the_adatom_A": "Cl 0.00 0.00 0.00; Hf 1.67 0.97 -1.77; Hf 0.00 -1.93 -1.77; Hf -1.67 0.97 -1.77; Hf 3.20 -1.85 -1.81; Hf 0.00 3.69 -1.81; Hf -3.20 -1.85 -1.81"}, "saddle of the hop": {"energy_over_the_lowest_site_eV": 0.18, "place": "a bridge", "nearest_neighbours_A": "2 Hf at 2.54", "height_over_the_clean_slab's_outermost_atom_A": 1.89, "most_displaced_atom_of_the_slab": "Hf, by 0.15 Å", "adatom's_Hirshfeld_moment_muB": 0.0, "change_in_the_work_function_eV": -0.06, "adatom's_rough_share_of_the_motion_along_the_path": 0.96, "atoms_around_the_adatom_A": "Cl 0.00 0.00 0.00; Hf 1.72 -0.10 -1.87; Hf -1.72 -0.10 -1.87; Hf 0.00 2.59 -1.81; Hf 0.00 -2.95 -1.86; Hf 0.00 0.77 -4.16"}, "other site 1": {"energy_over_the_lowest_site_eV": 0.136, "place": "an hcp hollow (above an atom of the second layer)", "nearest_neighbours_A": "3 Hf at 2.63", "height_over_the_clean_slab's_outermost_atom_A": 1.94, "most_displaced_atom_of_the_slab": "Hf, by 0.09 Å", "adatom's_Hirshfeld_moment_muB": 0.0, "change_in_the_work_function_eV": -0.07, "atoms_around_the_adatom_A": "Cl 0.00 0.00 0.00; Hf 1.61 -0.93 -1.86; Hf -0.01 1.87 -1.85; Hf -1.62 -0.93 -1.85; Hf 3.17 1.83 -1.98; Hf 0.00 -3.66 -1.98; Hf -3.17 1.83 -1.98; Hf 0.00 0.00 -4.20"}}, "clean_surface": {"work_function_eV": {"PBEsol": 4.44, "r²SCAN+rVV10": 4.34, "RPBE": 4.19}, "top_layer's_d_band_centre_from_the_Fermi_level_eV": {"PBEsol": {"Hf": 1.63}}, "largest_Hirshfeld_moment_of_an_atom_muB": {"PBEsol": 0.0, "r²SCAN+rVV10": 0.88, "RPBE": 0.59}}, "free_atom": {"moment_muB": {"PBEsol": 1.0, "r²SCAN+rVV10": 1.0, "RPBE": 1.0}}, "notes_on_the_results": {"doubts": ["For the other site 1, the program warned in r²SCAN+rVV10 that a lower magnetic order may exist.", "For the lowest site and other site 1, the program warned in r²SCAN+rVV10 that it couldn't confirm the electronic state as the lowest.", "For the lowest site and saddle of the hop, the program warned in RPBE that it couldn't confirm the electronic state as the lowest.", "The clean slab is magnetic in r²SCAN+rVV10 (up to 0.88 μB on an atom) and RPBE (up to 0.59 μB on an atom), but not in PBEsol. That magnetism may be an error of the functional, which its values then carry."]}, "run_times": ["r²SCAN+rVV10 relaxation of a bulk metal in the DFT code (2 atoms): 16 s on 8 vCPUs (AMD EPYC).", "r²SCAN+rVV10 relaxation of a clean slab (64 atoms): 4,021 s on 16 vCPUs (AMD EPYC).", "PBEsol relaxation of a bulk metal in the DFT code (2 atoms): 10 s on 8 vCPUs (AMD EPYC).", "PBEsol relaxation of a clean slab, 2 runs (64 atoms): 178 to 655 s each on 16 vCPUs (AMD EPYC).", "search for sites and paths on the learned potential PET-MAD-S v1.6.0 (65 atoms): 109 s on 8 vCPUs (AMD EPYC).", "PBEsol single points that steer the search in the DFT code (65 atoms): 277 s on 16 vCPUs (AMD EPYC).", "search for sites and paths on the learned potential PET-OMAD-S v1.0.0, corrected to the DFT points so far, 2 runs (65 atoms): 64 to 107 s each on 8 vCPUs (AMD EPYC, Intel Xeon).", "PBEsol points that settle a minimum, and its search for lower states, in the DFT code, 2 runs (65 atoms): 819 to 2,127 s each on 16 vCPUs (AMD EPYC, Intel Xeon).", "PBEsol points that settle a saddle, and its search for lower states, in the DFT code (65 atoms): 872 s on 16 vCPUs (AMD EPYC).", "PBEsol single point of a clean slab, with the search for lower states, in the DFT code (64 atoms): 679 s on 16 vCPUs (AMD EPYC).", "PBEsol states of a free atom in the DFT code (1 atoms): 29 s on 8 vCPUs (AMD EPYC).", "PBEsol single points for the adatom's vibrations in the DFT code, 2 runs (65 atoms): 300 to 370 s each on 16 vCPUs (AMD EPYC, Intel Xeon).", "r²SCAN+rVV10 single point of a clean slab, with the search for lower states, in the DFT code (64 atoms): 1,339 s on 16 vCPUs (AMD EPYC).", "r²SCAN+rVV10 states of a free atom in the DFT code (1 atoms): 175 s on 8 vCPUs (AMD EPYC).", "r²SCAN+rVV10 points that settle a minimum, and its search for lower states, in the DFT code, 2 runs (65 atoms): 8,619 to 10,035 s each on 16 vCPUs (Intel Xeon).", "r²SCAN+rVV10 points that settle a saddle, and its search for lower states, in the DFT code (65 atoms): 2,157 s on 16 vCPUs (AMD EPYC).", "RPBE relaxation of a bulk metal in the DFT code (2 atoms): 22 s on 8 vCPUs (AMD EPYC).", "RPBE relaxation of a clean slab, 2 runs (64 atoms): 407 to 859 s each on 16 vCPUs (AMD EPYC).", "RPBE single point of a clean slab, with the search for lower states, in the DFT code (64 atoms): 857 s on 16 vCPUs (AMD EPYC).", "RPBE states of a free atom in the DFT code (1 atoms): 31 s on 8 vCPUs (AMD EPYC).", "RPBE points that settle a minimum, and its search for lower states, in the DFT code, 2 runs (65 atoms): 1,215 to 2,769 s each on 16 vCPUs (AMD EPYC, Intel Xeon).", "RPBE points that settle a saddle, and its search for lower states, in the DFT code (65 atoms): 3,798 s on 16 vCPUs (Intel Xeon)."]}